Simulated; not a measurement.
{"step": "CH3CHCHC(CH3)O* → CH3CCHC(CH3)O* + H*", "face": "RuAl(100)", "about": "Part of a network of reactions for the thermal atomic layer deposition of RuAl on itself. The slab was cut from the crystal at rev-vdW-DF2's lattice (a = 2.993 Å), and is 8.8 Å thick, with its lowest 57% of atoms held and Al outermost. In rev-vdW-DF2 it had the lowest surface energy of 8 endings of 5 low-index faces that aren't polar, each in its smallest cell, at chemical potentials midway between those of the film's equilibria with its two neighbouring solids. In rev-vdW-DF2's tests of this slab with Cl, CO and an adatom, a finer k-mesh than the energies' moved an energy of adsorption by up to 0.02 eV (0.9%), a wider cell (where the site was the same) by 0.02 eV (0.9%), and more held layers by 0.02 eV (1.2%), where the percentages are of those energies' mean size.", "method": "Plane-wave PAW DFT in our DFT code. rev-vdW-DF2 made the structures and vibrations, from starts that learned potentials proposed, and r²SCAN+rVV10, optB88-vdW and RPBE are single points on those structures. optB88-vdW is close kin to rev-vdW-DF2, so their agreement shows little, and RPBE has no dispersion, so it binds large fragments too weakly. A star marks what is adsorbed. Each fragment is alone in its cell on a clean face, where a film that grows is crowded and rough. Energies are electronic, with no zero-point energy unless they say so. The slab is Al48Ru36, with its lowest 48 atoms held, in a cell of 1.07 nm² by 27.5 Å, with a dipole correction. Its k-mesh is 2×2 shifted for structures and 3×3 for energies, which are extrapolated from a Gaussian smearing of 0.2 eV. Each energy had a search for lower electronic states. rev-vdW-DF2's also tested for a magnet, and the other methods have spin only where it found one. Wavenumbers are with the slab held still, so by the reduced mass the stretch of a bond to one of its atoms is too low, by up to about half where that atom is much the lighter. Reactants and products are each at their lowest found, and apart, from runs that aren't among those timed here. Free molecules and solids were relaxed in rev-vdW-DF2 too, in cells and meshes of their own, and each method has one cutoff for them and the slab. Atoms count as bonded within 1.22 times the sum of their covalent radii plus 0.1 Å, and hollows of different stacking aren't told apart.", "search": "The learned potential PET-MAD began 18 scans and 40 guesses with the bonds half made, and refined the lowest, which it also tried at 24 other places. Another learned potential climbed from 32 copies of the lowest tops. DFT tried 2 of the lowest paths, and a lower one may exist. Moves between sites and conformers are taken to be faster than the step. One calculator jumped between all these structures, which is the likely cause of any warning on its trajectory's energy.", "known_errors": ["Against 15 barriers of small molecules on Ru, Rh, Ir and NiAl, derived from measurements (three are those of functionals that match molecular beams, one of them RPBE), the mean absolute error was 0.41 eV (46% of the mean size) in rev-vdW-DF2, 0.50 (55%) in r²SCAN+rVV10, 0.35 (39%) in optB88-vdW and 0.16 (18%) in RPBE. On average rev-vdW-DF2 put the 7 from the gas 0.56 eV (77%) too low, the 5 splittings on the surface 0.29 eV (31%) too low and the 3 recombinations 0.28 eV (22%) too high. In rev-vdW-DF2, 29 differences between them of over 0.2 eV (0.87 on average) were 58% off, and 86% had the right sign. So rev-vdW-DF2 missed our pass mark (0.2 eV and 25%, with differences under 50% off and 85% right in sign). RPBE met it. Trends between faces are barely tested. No measured case had a halogen, a precursor or a large ligand, or was on Mo or a silicide.", "A random 162 steps were searched again on PET-MAD alone, about three times as hard and from another seed. In rev-vdW-DF2 its top was over 0.1 eV lower (about 14% of a typical barrier) in 24, and that much higher in 11. Only 10 of the lower ones were converged saddles that lead to the products, and those were at most 0.5 eV lower.", "As a test of the program alone, VASP made r²SCAN+rVV10 single points on the same structures for 1099 steps of smaller fragments without spin. Its barriers differed from our DFT code's by a mean 0.004 eV (0.6% of their mean size), and by at most 0.03."], "outcome": "The top is a saddle that was converged on DFT's forces, with a negative curvature along its mode. DFT relaxations from its two sides gave the structures before and after it. Those could stop at 0.05 eV/Å, so either may be a shelf and no true minimum.", "top_above_the_reactants_eV": {"rev-vdW-DF2": 1.37, "r²SCAN+rVV10": 1.45, "optB88-vdW": 1.33, "RPBE": 1.23, "range": "0.22 eV, 16% of their mean size (0.12 eV without RPBE)"}, "top_above_the_free_molecule_eV": {"rev-vdW-DF2": -1.34, "r²SCAN+rVV10": -1.24, "optB88-vdW": -1.5, "RPBE": -0.37, "range": "1.13 eV, 102% of their mean size (0.26 eV without RPBE)", "signs": "agree"}, "reaction_energy_eV": {"rev-vdW-DF2": 0.92, "r²SCAN+rVV10": 1.19, "optB88-vdW": 0.85, "RPBE": 0.91, "range": "0.34 eV, 35% of their mean size (0.34 eV without RPBE)", "signs": "agree"}, "rates": {"about": "By transition-state theory, at kT/h over the highest in free energy of the top and the two sides, with no tunnelling, diffusion or count of equivalent paths. Where two fragments meet, a constant is per site, and is to be multiplied by both coverages. The adsorbate's atoms vibrate harmonically on a rigid slab, with imaginary modes and those under 50 cm⁻¹ raised to that, which understates the entropy of what is loosely bound.", "°C": [200, 300, 400], "forward": {"rev-vdW-DF2_zero_point_change_to_the_top_eV": -0.16, "rev-vdW-DF2_prefactor_over_the_top_at_300_°C_per_s": "2.2e+13", "log10_rate_constant_per_s": {"rev-vdW-DF2": [0.3, 2.7, 4.3], "r²SCAN+rVV10": [-0.5, 2.0, 3.7], "optB88-vdW": [0.8, 3.0, 4.6], "RPBE": [1.8, 3.9, 5.4], "range": [2.3, 1.9, 1.7], "range_without_RPBE": [1.3, 1.0, 0.9]}}, "backward": {"rev-vdW-DF2_zero_point_change_to_the_top_eV": -0.01, "rev-vdW-DF2_prefactor_over_the_top_at_300_°C_per_s": "2.2e+13", "log10_rate_constant_per_s": {"rev-vdW-DF2": [8.6, 9.5, 10.1], "r²SCAN+rVV10": [10.6, 11.1, 11.5], "optB88-vdW": [8.2, 9.2, 9.8], "RPBE": [10.0, 10.6, 11.0], "range": [2.4, 1.9, 1.7], "range_without_RPBE": [2.4, 1.9, 1.7]}}, "from_the_gas": {"about": "Of an ideal gas that is trapped at every collision, and then either leaves or takes this step, on 15 sites a nm².", "collisions_per_site_and_s_at_10_Pa": [8800.0, 8000.0, 7400.0], "log10_chance_per_collision": {"rev-vdW-DF2": [0.0, 0.0, 0.0], "r²SCAN+rVV10": [0.0, 0.0, 0.0], "optB88-vdW": [0.0, 0.0, 0.0], "RPBE": [-0.7, -1.4, -1.9], "range": [0.7, 1.4, 1.9], "range_without_RPBE": [0.0, 0.0, 0.0]}}}, "in_rev-vdW-DF2": {"apart": {"CH3CHCHC(CH3)O*": "C to 1 Al (×2); O to 1 Al", "CH3CCHC(CH3)O*": "C to 2 Al; O to 1 Al", "H*": "H to 1 Al"}, "along_the_path": {"before": {"eV_against_the_top_on_the_structures_mesh": -1.07, "parting_C5–H6_Å": 1.11, "bonded": "C to 1 Al; O to 1 Al"}, "top": {"eV_against_the_top_on_the_structures_mesh": 0.0, "parting_C5–H6_Å": 1.83, "bonded": "C to 1 Al; H to 1 Al; O to 1 Al"}, "after": {"eV_against_the_top_on_the_structures_mesh": -0.37, "parting_C5–H6_Å": 3.15, "bonded": "C to 1 Al; H to 1 Al; O to 1 Al"}}, "at_the_top": {"bonds_to_the_slab_Å": {"C5–Al(s)": [2.07], "H6–Al(s)": [1.72], "O14–Al(s)": [1.81]}, "own_bonds_Å": {"C1–C5": 1.51, "C5–C7": 1.41, "C7–C9": 1.4, "C9–C10": 1.5, "C9–O14": 1.29}, "bader_charge_e": -1.76, "bader_charges_e": {"C1": 0.01, "C5": -0.51, "C7": -0.03, "C9": 0.7, "C10": 0.02, "O14": -1.38}, "work_function_eV": {"clean": 3.36, "with_it": 3.37}, "largest_move_of_a_slab_atom_Å": 0.26, "wavenumbers_cm-1": "689i 48 91 102 127 134 194 201 215 253 275 396 447 540 590 612 716 820 919 938 979 1008 1012 1075 1205 1275 1323 1325 1348 1406 1417 1421 1425 1459 1518 2879 2926 2941 2954 2988 2991 3051", "structure_Å": "C1 0.00 0.00 2.87; H2 0.24 0.37 3.88; H3 -0.89 -0.65 2.96; H4 -0.29 0.86 2.25; C5 1.12 -0.80 2.26; H6 2.11 0.68 1.81; C7 1.88 -1.49 3.23; H8 1.70 -1.22 4.28; C9 2.85 -2.48 3.08; C10 3.46 -3.12 4.30; H11 4.56 -3.03 4.25; H12 3.23 -4.20 4.29; H13 3.10 -2.69 5.23; O14 3.31 -2.95 1.97; Al(s) 0.88 -1.23 0.24; Al(s) 2.45 1.16 0.20; Al(s) 3.29 -2.90 0.16"}}, "notes": ["No barrier was sought between the gas and its adsorbed state."], "run_times": ["a search for a fragment's poses with the learned potential PET-MAD (98 atoms): 734 s on 16 vCPUs (AMD EPYC).", "a search for a step's saddles with the learned potential PET-MAD (98 atoms): 1,185 s on 16 vCPUs (AMD EPYC).", "rev-vdW-DF2 search for a saddle and its ends in our DFT code, with the learned potential PET-MAD choosing the steps (98 atoms): 650 s on 16 vCPUs (AMD EPYC).", "rev-vdW-DF2 relaxation of a slab in our DFT code (84 atoms): 28 s on 16 vCPUs (AMD EPYC).", "rev-vdW-DF2 single point on a slab in our DFT code, with a search for lower electronic states, 3 runs (84 to 98 atoms): 16 to 313 s each on 16 vCPUs (AMD EPYC).", "r²SCAN+rVV10 single point on a slab in our DFT code, with a search for lower electronic states, 2 runs (84 to 98 atoms): 91 to 105 s each on 16 vCPUs (AMD EPYC).", "optB88-vdW single point on a slab in our DFT code, with a search for lower electronic states, 2 runs (84 to 98 atoms): 30 to 59 s each on 16 vCPUs (AMD EPYC).", "RPBE single point on a slab in our DFT code, with a search for lower electronic states, 2 runs (84 to 98 atoms): 25 to 41 s each on 16 vCPUs (AMD EPYC).", "searches for saddles and their ends with a learned potential, and not DFT (98 atoms): 24 s on one shared H100.", "rev-vdW-DF2 force constants of an adsorbate by finite differences in our DFT code, 3 runs (98 atoms): 352 to 601 s each on 16 vCPUs (AMD EPYC)."]}